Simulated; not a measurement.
{"formula": "Nb2O5", "space_group": "I4/mmm", "property": "Raman spectrum", "method": {"name": "harmonic modes at Γ, from force constants, Born charges and Raman tensors by perturbation theory in r²SCAN, with Placzek's formula for a powder's areas at 532 nm and 300 K, off resonance", "program": "The DFT code, with our own scripts for the modes, their symmetries and their areas", "known_error": "In our tests on 40 insulators, half of 110 measured Raman lines were met within 1.4%, and nine in ten within 7%; none of those crystals had an imaginary mode at Γ."}, "notes": ["Strongest means of largest area. Widths aren't calculated, and a narrow line may stand taller.", "A mode whose frequency is imaginary or zero has no Raman strength.", "Only a few kinds of bond are examined in naming a mode's motion, so it may also stretch others.", "A negative frequency is an imaginary one.", "The remaining notes are on the crystal's structure and ground state.", "A real form can lie above another if it is made at high pressure or temperature. DFT can also misrank two forms, as r²SCAN puts rutile above anatase, and hcp Co above bcc.", "The gap in r²SCAN is typically 20 to 30% too narrow, by our tests."], "caution": "Some of these results are doubtful; see the notes after them.", "structure": {"cell": {"a": 20.457, "c": 3.802}, "sites": [["Nb", "8i", 0.1313, 0, 0], ["Nb", "8i", 0.4003, 0, 0], ["Nb", "16l", 0.1351, 0.2662, 0], ["O", "8h", 0.0698, 0.0698, 0], ["O", "8h", 0.2061, 0.2061, 0], ["O", "8j", 0.0665, 0.5, 0], ["O", "8j", 0.3554, 0.5, 0], ["O", "16l", 0.0693, 0.2099, 0], ["O", "16l", 0.0687, 0.3475, 0], ["O", "16l", 0.2104, 0.3513, 0]], "relaxed_in": "r²SCAN", "starting_structure": "a calculated one from the Materials Project"}, "values": {"lines_allowed_by_symmetry": 56, "strongest_line_cm-1": null, "strongest_line_percent_of_area": null, "strongest_line_efficiency_1e-9_per_cm_per_sr": null, "total_efficiency_1e-9_per_cm_per_sr": null, "lines": [{"frequency_cm-1": -81, "symmetry": "Eg", "area_percent_of_strongest": null, "kinetic_energy_and_motion": "Nb 95%"}, {"frequency_cm-1": 67, "symmetry": "B1g", "area_percent_of_strongest": null, "kinetic_energy_and_motion": "Nb 75%, O 25%"}, {"frequency_cm-1": 67, "symmetry": "Eg", "area_percent_of_strongest": null, "kinetic_energy_and_motion": "Nb 76%, O 24%"}, {"frequency_cm-1": 81, "symmetry": "B2g", "area_percent_of_strongest": null, "kinetic_energy_and_motion": "O 95%"}, {"frequency_cm-1": 82, "symmetry": "B1g", "area_percent_of_strongest": null, "kinetic_energy_and_motion": "Nb 85%, O 15%"}, {"frequency_cm-1": 120, "symmetry": "Eg", "area_percent_of_strongest": null, "kinetic_energy_and_motion": "Nb 76%, O 24%"}, {"frequency_cm-1": 134, "symmetry": "Eg", "area_percent_of_strongest": null, "kinetic_energy_and_motion": "Nb 77%, O 23%"}, {"frequency_cm-1": 140, "symmetry": "B2g", "area_percent_of_strongest": null, "kinetic_energy_and_motion": "O 77%, Nb 23%"}, {"frequency_cm-1": 150, "symmetry": "B2g", "area_percent_of_strongest": null, "kinetic_energy_and_motion": "Nb 63%, O 37%"}, {"frequency_cm-1": 158, "symmetry": "A1g", "area_percent_of_strongest": null, "kinetic_energy_and_motion": "O 80%, Nb 20%"}, {"frequency_cm-1": 162, "symmetry": "Eg", "area_percent_of_strongest": null, "kinetic_energy_and_motion": "O 66%, Nb 34%"}, {"frequency_cm-1": 181, "symmetry": "B2g", "area_percent_of_strongest": null, "kinetic_energy_and_motion": "O 68%, Nb 32%"}, {"frequency_cm-1": 183, "symmetry": "B1g", "area_percent_of_strongest": null, "kinetic_energy_and_motion": "Nb 71%, O 29%"}, {"frequency_cm-1": 188, "symmetry": "A1g", "area_percent_of_strongest": null, "kinetic_energy_and_motion": "Nb 71%, O 29%"}, {"frequency_cm-1": 213, "symmetry": "B1g", "area_percent_of_strongest": null, "kinetic_energy_and_motion": "Nb 76%, O 24%"}, {"frequency_cm-1": 217, "symmetry": "Eg", "area_percent_of_strongest": null, "kinetic_energy_and_motion": "O 100%"}, {"frequency_cm-1": 221, "symmetry": "B2g", "area_percent_of_strongest": null, "kinetic_energy_and_motion": "O 88%"}, {"frequency_cm-1": 224, "symmetry": "A1g", "area_percent_of_strongest": null, "kinetic_energy_and_motion": "Nb 59%, O 41%"}, {"frequency_cm-1": 238, "symmetry": "Eg", "area_percent_of_strongest": null, "kinetic_energy_and_motion": "O 91%"}, {"frequency_cm-1": 258, "symmetry": "B1g", "area_percent_of_strongest": null, "kinetic_energy_and_motion": "O 99%"}, {"frequency_cm-1": 264, "symmetry": "Eg", "area_percent_of_strongest": null, "kinetic_energy_and_motion": "O 91%"}, {"frequency_cm-1": 265, "symmetry": "B1g", "area_percent_of_strongest": null, "kinetic_energy_and_motion": "O 89%"}, {"frequency_cm-1": 265, "symmetry": "B2g", "area_percent_of_strongest": null, "kinetic_energy_and_motion": "O 64%, Nb 36%"}, {"frequency_cm-1": 265, "symmetry": "A1g", "area_percent_of_strongest": null, "kinetic_energy_and_motion": "O 70%, Nb 30%"}, {"frequency_cm-1": 269, "symmetry": "B2g", "area_percent_of_strongest": null, "kinetic_energy_and_motion": "O 68%, Nb 32%"}, {"frequency_cm-1": 272, "symmetry": "Eg", "area_percent_of_strongest": null, "kinetic_energy_and_motion": "O 97%"}, {"frequency_cm-1": 273, "symmetry": "A1g", "area_percent_of_strongest": null, "kinetic_energy_and_motion": "O 62%, Nb 38%"}, {"frequency_cm-1": 281, "symmetry": "Eg", "area_percent_of_strongest": null, "kinetic_energy_and_motion": "O 94%"}, {"frequency_cm-1": 287, "symmetry": "B1g", "area_percent_of_strongest": null, "kinetic_energy_and_motion": "O 83%, Nb 17%"}, {"frequency_cm-1": 309, "symmetry": "A1g", "area_percent_of_strongest": null, "kinetic_energy_and_motion": "O 79%, Nb 21%"}, {"frequency_cm-1": 318, "symmetry": "B2g", "area_percent_of_strongest": null, "kinetic_energy_and_motion": "Nb 52%, O 48%"}, {"frequency_cm-1": 339, "symmetry": "A1g", "area_percent_of_strongest": null, "kinetic_energy_and_motion": "O 92%"}, {"frequency_cm-1": 340, "symmetry": "B1g", "area_percent_of_strongest": null, "kinetic_energy_and_motion": "O 96%"}, {"frequency_cm-1": 370, "symmetry": "B2g", "area_percent_of_strongest": null, "kinetic_energy_and_motion": "O 67%, Nb 33%"}, {"frequency_cm-1": 373, "symmetry": "B1g", "area_percent_of_strongest": null, "kinetic_energy_and_motion": "O 83%, Nb 17%"}, {"frequency_cm-1": 376, "symmetry": "A1g", "area_percent_of_strongest": null, "kinetic_energy_and_motion": "O 92%"}, {"frequency_cm-1": 400, "symmetry": "B2g", "area_percent_of_strongest": null, "kinetic_energy_and_motion": "O 88%"}, {"frequency_cm-1": 424, "symmetry": "A1g", "area_percent_of_strongest": null, "kinetic_energy_and_motion": "O 54%, Nb 46%"}, {"frequency_cm-1": 437, "symmetry": "B2g", "area_percent_of_strongest": null, "kinetic_energy_and_motion": "Nb 52%, O 48%"}, {"frequency_cm-1": 448, "symmetry": "Eg", "area_percent_of_strongest": null, "kinetic_energy_and_motion": "O 100%; stretches Nb–O"}, {"frequency_cm-1": 448, "symmetry": "A1g", "area_percent_of_strongest": null, "kinetic_energy_and_motion": "Nb 57%, O 43%"}, {"frequency_cm-1": 459, "symmetry": "B1g", "area_percent_of_strongest": null, "kinetic_energy_and_motion": "O 84%, Nb 16%"}, {"frequency_cm-1": 464, "symmetry": "Eg", "area_percent_of_strongest": null, "kinetic_energy_and_motion": "O 94%; stretches Nb–O"}, {"frequency_cm-1": 469, "symmetry": "B2g", "area_percent_of_strongest": null, "kinetic_energy_and_motion": "O 83%, Nb 17%"}, {"frequency_cm-1": 470, "symmetry": "A1g", "area_percent_of_strongest": null, "kinetic_energy_and_motion": "O 87%"}, {"frequency_cm-1": 515, "symmetry": "A1g", "area_percent_of_strongest": null, "kinetic_energy_and_motion": "O 92%"}, {"frequency_cm-1": 581, "symmetry": "Eg", "area_percent_of_strongest": null, "kinetic_energy_and_motion": "O 94%; stretches Nb–O"}, {"frequency_cm-1": 606, "symmetry": "Eg", "area_percent_of_strongest": null, "kinetic_energy_and_motion": "O 98%; stretches Nb–O"}, {"frequency_cm-1": 694, "symmetry": "B1g", "area_percent_of_strongest": null, "kinetic_energy_and_motion": "O 89%; stretches Nb–O"}, {"frequency_cm-1": 821, "symmetry": "B2g", "area_percent_of_strongest": null, "kinetic_energy_and_motion": "O 83%, Nb 17%; stretches Nb–O"}, {"frequency_cm-1": 827, "symmetry": "B1g", "area_percent_of_strongest": null, "kinetic_energy_and_motion": "O 96%; stretches Nb–O"}, {"frequency_cm-1": 947, "symmetry": "B1g", "area_percent_of_strongest": null, "kinetic_energy_and_motion": "O 94%; stretches Nb–O"}, {"frequency_cm-1": 996, "symmetry": "A1g", "area_percent_of_strongest": null, "kinetic_energy_and_motion": "O 89%; stretches Nb–O"}, {"frequency_cm-1": 1001, "symmetry": "B2g", "area_percent_of_strongest": null, "kinetic_energy_and_motion": "O 87%; stretches Nb–O"}, {"frequency_cm-1": 1008, "symmetry": "B1g", "area_percent_of_strongest": null, "kinetic_energy_and_motion": "O 93%; stretches Nb–O"}, {"frequency_cm-1": 1017, "symmetry": "A1g", "area_percent_of_strongest": null, "kinetic_energy_and_motion": "O 90%; stretches Nb–O"}], "optical_modes_by_where_symmetry_allows_them": {"Raman": "14A1g + 14B1g + 14B2g + 14Eg", "infrared": "9A2u + 27Eu", "neither Raman nor infrared": "4A1u + 14A2g + 6B1u + 8B2u"}, "mean_electronic_permittivity": 4.8}, "ground_state": {"method": "r²SCAN", "program": "dft", "energy_above_hull_meV_per_atom": 16, "magnetic_order": "none"}, "notes_on_the_results": {"notes": ["By the unsettled areas, the line of largest area above 50 cm⁻¹, at 996 cm⁻¹ and of symmetry A1g, has an efficiency of 512 × 10⁻⁹ per cm and steradian, and 19% of the area of all the lines above 50 cm⁻¹. Together, they have 2709 × 10⁻⁹ per cm and steradian.", "No strongest line or area counts as a value, since the structure is unstable as calculated.", "In the vibration at 996 cm⁻¹, with the largest move of an atom taken as 0.1 Å, the first-order changes of length include −0.01 to +0.11 Å for Nb–O (1.77 to 2.02 Å long, and changing most at 1.77).", "For the three strongest lines by the unsettled areas, the sites with at least 15% of the kinetic energy are: O5 (73%) in the A1g line at 996 cm⁻¹; O7 (94%) in the Eg line at 606 cm⁻¹; Nb3 (29%), O1 (28%), O5 (18%) and O4 (17%) in the Eg line at 162 cm⁻¹. An element's sites are numbered in the structure's order.", "With a least direct gap of only 2.41 eV in r²SCAN, the Raman strengths are rough, and in our test a gap of 1.2 eV gave ZnO the wrong strongest line. They grow fast as a gap narrows, so any error in the gap shows in them, and a laser of 2.33 eV that is near the real gap, or above it, gives other strengths, by resonance.", "An imaginary frequency means that in r²SCAN the crystal would distort along that vibration. Moving the atoms along the vibration at 86i cm⁻¹ would lower the space group to I4mm.", "An imaginary mode, A2u at 86i cm⁻¹, isn't Raman-active, and so isn't among the lines.", "Its harmonic spectrum, by frozen waves, has a mode of 85i cm⁻¹ at Γ, so the crystal may distort at 0 K, and all of this is for the undistorted structure.", "The remaining notes are on the crystal's structure and ground state.", "The crystal lies 16 meV per atom above another structure of this formula, a measured one (COD 1528678) in space group C2/c."]}, "run_times": {"this_property": ["r²SCAN DFPT Γ-point phonons, permittivity and Born charges with their ground state (56 atoms, 20 k-points, further k-points of its own for the field's response): 8.0 min on 16 vCPUs (AMD EPYC).", "r²SCAN DFPT Raman tensors and χ⁽²⁾ with their ground state (56 atoms, 24 k-points, further k-points of its own for the field's response): 13 min on 16 vCPUs (AMD EPYC).", "Together these used 5.5 vCPU-hours."]}}